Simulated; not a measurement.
{"formula": "WRuZn", "space_group": "P4/nmm", "property": "relaxed structure and formation energy", "method": {"name": "r²SCAN", "program": "dft", "known_error": "On alloys and other crystals with few anions or none in our tests, it missed measured formation enthalpies by 0.05 eV per atom and volumes by 1.5% on average. Its competing phases and elements may have used any of our builds. Put on one zero, their energies agreed within 0.13 meV per atom in nine of ten, but about one magnetic run in fifty ended in another state."}, "notes": ["A learned potential took the relaxation's first steps, and DFT finished it. No distortion of lower symmetry was looked for, except any that an order of spins or orbitals brings, so the crystal may be unstable against one.", "The values with spin–orbit coupling rest on a further run, with no atom moved. All the others leave it out.", "The hull is built from a list of measured and predicted phases of these elements, in the same method. Most of those were relaxed by a learned potential and then loosely by DFT, which in a few left the potential's cell as it was.", "In our tests the cohesive energies of 22 transition metals missed by 0.4 eV per atom on average, and a compound carries its elements' errors in proportion.", "The states at the Fermi level are averaged over about 0.1 eV.", "The formation energy is relative to bcc W, hcp Ru and hcp Zn.", "Our list of phases has no other structure of this formula, so none was compared."], "structure": {"origin_choice": 2, "cell": {"a": 3.106, "c": 8.957}, "sites": [["W", "2c", 0.25, 0.25, 0.0931], ["Ru", "2c", 0.25, 0.25, 0.7489], ["Zn", "2c", 0.25, 0.25, 0.4254]], "relaxed_in": "r²SCAN", "before_relaxation": {"source": "a calculated one from the Alexandria database", "space_group": "P4/nmm", "origin_choice": 2, "cell": {"a": 3.135, "c": 9.05}, "sites": [["W", "2c", 0.25, 0.25, 0.0919], ["Ru", "2c", 0.25, 0.25, 0.7503], ["Zn", "2c", 0.25, 0.25, 0.4241]]}}, "values": {"formation_energy_eV_per_atom": -0.074, "energy_above_hull_meV_per_atom": 66, "cohesive_energy_eV_per_atom": 5.32, "band_gap_eV": 0.0, "states_at_fermi_level_per_eV_per_atom": 0.27, "unenhanced_sommerfeld_coefficient_mJ_per_K2_per_mol_of_atoms": 0.63, "density_g_per_cm3": 13.46, "volume_Å3_per_atom": 14.4, "magnetic_order": "none", "formation_energy_with_spin_orbit_eV_per_atom": -0.071, "band_gap_with_spin_orbit_eV": 0.0, "states_at_fermi_level_with_spin_orbit_per_eV_per_atom": 0.25, "dimensions_of_bonding": 3, "is_polar": false, "nearest_neighbours_Å": {"Zn–Zn": 2.57, "W–Ru": 2.61}, "neighbours": {"W": "5 Ru (4 at 2.61 and 1 at 3.08 Å), 8 W (4 at 2.76 and 4 at 3.11 Å) and 1 Zn at 2.98 Å", "Ru": "5 W (4 at 2.61 and 1 at 3.08 Å), 5 Zn (4 at 2.69 and 1 at 2.90 Å) and 4 Ru at 3.11 Å", "Zn": "4 Zn at 2.57 Å, 5 Ru (4 at 2.69 and 1 at 2.90 Å) and 1 W at 2.98 Å"}, "lowest_mixture_of_other_formulas": [{"formula": "WRu2Zn", "space_group": "Fm-3m", "share_of_atoms": 0.533, "formation_energy_eV_per_atom": -0.175, "structure_is_from": "the Materials Project"}, {"formula": "RuZn3", "space_group": "I4/mmm", "share_of_atoms": 0.267, "formation_energy_eV_per_atom": -0.175, "structure_is_from": "the Materials Project"}, {"formula": "W", "share_of_atoms": 0.2}], "energy_above_that_mixture_meV_per_atom": 66}, "notes_on_the_results": {"notes": ["No lower state came from starting with parallel spins.", "Its electrons could fill whole bands, but these overlap the next by at least 1.22 eV."]}, "run_times": {"relaxation_and_ground_state": ["The learned potential PET-MAD, first guess at the structure, which DFT may not use (6 atoms): 18 s on 4 vCPUs (AMD EPYC).", "r²SCAN single point, 5 runs (6 atoms): from 6 s (384 k-points, light settings) to 10 s (384 k-points, spin-polarised, light settings) on 4 vCPUs (AMD EPYC), summing to 43 s.", "r²SCAN relaxation (6 atoms, 432 k-points, 6 steps): 13 s on 4 vCPUs (AMD EPYC).", "r²SCAN single point with band energies (6 atoms, 486 k-points, bands at 234 k-points): 16 s on 4 vCPUs (AMD EPYC).", "r²SCAN single point with density of states (6 atoms, 200 k-points, 1,600-point k-mesh for the density of states): 12 s on 4 vCPUs (AMD EPYC).", "r²SCAN+SOC single point with density of states (6 atoms, 200 k-points, 1,600-point k-mesh for the density of states): 15 s on 16 vCPUs (AMD EPYC).", "Together these used 11 vCPU-minutes."]}}